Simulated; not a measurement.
{"formula": "Al3CrS6", "space_group": "R3", "property": "relaxed structure and formation energy", "method": {"name": "r²SCAN", "program": "dft", "known_error": "On compounds other than oxides and halides in our tests, it missed measured formation enthalpies by 0.06 eV per atom and volumes by 1.6% on average. Its competing phases and elements may have used any of our builds. Put on one zero, their energies agreed within 0.13 meV per atom in nine of ten, but about one magnetic run in fifty ended in another state."}, "notes": ["A learned potential took the relaxation's first steps, and DFT finished it. No distortion of lower symmetry was looked for, except any that an order of spins or orbitals brings, so the crystal may be unstable against one.", "The hull is built from a list of measured and predicted phases of these elements, in the same method. Most of those were relaxed by a learned potential and then loosely by DFT, which in a few left the potential's cell as it was.", "In our tests the cohesive energies of 22 transition metals missed by 0.4 eV per atom on average, and a compound carries its elements' errors in proportion.", "A label such as Al1 counts that element's sites, in the structure's order.", "The formation energy is relative to fcc Al, antiferromagnetic bcc Cr and orthorhombic S₈.", "Our list of phases has no other structure of this formula, so none was compared.", "Its gap is called direct or indirect in the zone of the magnetic cell, which is twice as large as the crystal's primitive cell and folds its bands.", "r²SCAN can choose the wrong magnetic order, or give one to a crystal that really has none."], "caution": "Some of these results are doubtful; see the notes after them.", "structure": {"cell": {"a": 6.009, "c": 16.947}, "sites": [["Al", "3a", 0, 0, 0], ["Al", "3a", 0, 0, 0.1782], ["Al", "3a", 0, 0, 0.4976], ["Cr", "3a", 0, 0, 0.8225], ["S", "9b", 0.0099, 0.3216, 0.0878], ["S", "9b", 0.0208, 0.6771, 0.5778]], "relaxed_in": "r²SCAN", "before_relaxation": {"source": "a calculated one from the Alexandria database", "space_group": "R3", "cell": {"a": 6.034, "c": 17.049}, "sites": [["Al", "3a", 0, 0, 0], ["Al", "3a", 0, 0, 0.178], ["Al", "3a", 0, 0, 0.4975], ["Cr", "3a", 0, 0, 0.8228], ["S", "9b", 0.0085, 0.3211, 0.0883], ["S", "9b", 0.022, 0.6774, 0.5776]]}}, "values": {"formation_energy_eV_per_atom": -1.167, "energy_above_hull_meV_per_atom": 38, "cohesive_energy_eV_per_atom": 4.37, "band_gap_eV": 2.26, "gap_is_direct": false, "least_direct_gap_eV": 2.3, "density_g_per_cm3": 3.06, "volume_Å3_per_atom": 17.67, "magnetic_order": "antiferromagnetic", "kind_of_order_is_decided_in_this_method": true, "net_moment_μB_per_formula_unit": 0.0, "dimensions_of_bonding": 3, "is_polar": true, "nearest_neighbours_Å": {"Al–S": 2.38, "Cr–S": 2.39}, "neighbours": {"Al1": "6 S (3 at 2.42 and 3 at 2.43 Å) [AlS₆ octahedron, angles 86 to 94°]", "Al2": "6 S (3 at 2.38 and 3 at 2.44 Å) [AlS₆ octahedron, angles 85 to 100°]", "Al3": "6 S (3 at 2.39 and 3 at 2.42 Å) [AlS₆ octahedron, angles 87 to 93°]", "Cr": "6 S (3 at 2.39 and 3 at 2.43 Å) [CrS₆ octahedron, angles 86 to 99°]", "S1": "3 Al (1 at 2.39, 1 at 2.42 and 1 at 2.44 Å) and 1 Cr at 2.39 Å", "S2": "3 Al (1 at 2.38, 1 at 2.42 and 1 at 2.43 Å) and 1 Cr at 2.43 Å"}, "shortest_distances_of_other_pairs_Å": {"Al–Cr": 3.01, "Al–Al": 3.02}, "lowest_mixture_of_other_formulas": [{"formula": "Al2S3", "space_group": "I4_1/amd", "share_of_atoms": 0.5, "formation_energy_eV_per_atom": -1.244, "structure_is_from": "the Materials Project"}, {"formula": "AlCrS3", "space_group": "Pnma", "share_of_atoms": 0.5, "formation_energy_eV_per_atom": -1.166, "structure_is_by_analogy": true}], "energy_above_that_mixture_meV_per_atom": 38}, "notes_on_the_results": {"notes": ["Through its 6 S, Al1 shares faces with 1 Al and 1 Cr, and corners with 9 Al (Al–S–Al 130 to 136°) and 3 Cr. Through its 6 S, Al2 shares a face with 1 Al, edges with 3 Al and 3 Cr, and corners with 3 Al (Al–S–Al 130°). Through its 6 S, Al3 shares edges with 3 Al and 3 Cr, and corners with 6 Al (Al–S–Al 135 to 136°). Through its 6 S, Cr shares a face with 1 Al, edges with 6 Al, and corners with 3 Al.", "The relaxed crystal is itself among the listed phases, one from Alexandria.", "Without a U, the gap in r²SCAN of a compound with moments on an open d shell can be several times too narrow."]}, "run_times": {"relaxation_and_ground_state": ["The learned potential PET-OMat, first guess at the structure, which DFT may not use (10 atoms): 10 s on 4 vCPUs (AMD EPYC).", "r²SCAN single point, 5 runs: from 6 s (10 atoms, 4×4×4 k-mesh, light settings) to 29 s (10 atoms, 6×6×6 k-mesh, spin-polarised) on 4 vCPUs (AMD EPYC), summing to 63 s.", "r²SCAN single point, 3 runs (20 atoms, spin-polarised): from 7 s (32 k-points, light settings) to 27 s (108 k-points) on 16 vCPUs (AMD EPYC), summing to 42 s.", "r²SCAN relaxation (10 atoms, 4×4×4 k-mesh, spin-polarised, 6 steps): 22 s on 16 vCPUs (Intel Xeon).", "r²SCAN single point with band energies, 2 runs (20 atoms, 108 k-points, spin-polarised): 31 s (bands at 44 k-points) and 46 s (bands at 112 k-points) on 16 vCPUs (AMD EPYC).", "Together these used 42 vCPU-minutes."]}}